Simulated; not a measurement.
{"formula": "Ti3BiH", "space_group": "Pm-3m", "property": "relaxed structure and formation energy", "method": {"name": "r²SCAN", "program": "dft", "known_error": "On compounds other than oxides and halides in our tests, it missed measured formation enthalpies by 0.06 eV per atom and volumes by 1.6% on average. Its competing phases and elements may have used any of our builds. Put on one zero, their energies agreed within 0.13 meV per atom in nine of ten, but about one magnetic run in fifty ended in another state."}, "notes": ["A learned potential took the relaxation's first steps, and DFT finished it. No distortion of lower symmetry was looked for, except any that an order of spins or orbitals brings, so the crystal may be unstable against one.", "The values with spin–orbit coupling rest on a further run, with no atom moved and the spins started along c. All the others leave it out. In our tests on four compounds of Pb, formation energies lay 0.12 eV per atom below measured enthalpies on average without the coupling, and 0.03 below with it.", "The hull is built from a list of measured and predicted phases of these elements, in the same method. Most of those were relaxed by a learned potential and then loosely by DFT, which in a few left the potential's cell as it was.", "In our tests the cohesive energies of 22 transition metals missed by 0.4 eV per atom on average, and a compound carries its elements' errors in proportion.", "Without spin–orbit coupling, which lowers free atoms of Tl, Pb, Bi and Po, the cohesive energy is too high.", "The states at the Fermi level are averaged over about 0.1 eV.", "The formation energy leaves out zero-point energy, which matters with so much hydrogen.", "The formation energy is relative to ω-Ti (lower in r²SCAN than its usual form), rhombohedral Bi and H₂ molecules.", "Our list of phases has no other structure of this formula, so none was compared."], "caution": "Some of these results are doubtful; see the notes after them.", "values": {"formation_energy_eV_per_atom": -0.303, "energy_above_hull_meV_per_atom": 19, "cohesive_energy_eV_per_atom": 4.04, "band_gap_eV": 0.0, "states_at_fermi_level_per_eV_per_atom": 0.62, "unenhanced_sommerfeld_coefficient_mJ_per_K2_per_mol_of_atoms": 1.47, "density_g_per_cm3": 7.85, "volume_Å3_per_atom": 14.96, "magnetic_order": "antiferromagnetic", "kind_of_order_is_decided_in_this_method": true, "net_moment_μB_per_formula_unit": 0.0, "formation_energy_with_spin_orbit_eV_per_atom": -0.275, "band_gap_with_spin_orbit_eV": 0.0, "states_at_fermi_level_with_spin_orbit_per_eV_per_atom": 0.62, "dimensions_of_bonding": 3, "is_polar": false, "nearest_neighbours_Å": {"Ti–H": 2.11, "Ti–Bi": 2.98}, "neighbours": {"Ti": "2 H at 2.11 Å (180° apart), 8 Ti at 2.98 Å and 4 Bi at 2.98 Å", "Bi": "12 Ti at 2.98 Å [cuboctahedron]", "H": "6 Ti at 2.11 Å [HTi₆ octahedron]"}, "lowest_mixture_of_other_formulas": [{"formula": "Ti4Bi2H", "space_group": "I4/mmm", "share_of_atoms": 0.7, "formation_energy_eV_per_atom": -0.341, "structure_is_from": "OQMD"}, {"formula": "TiH", "space_group": "P4_2/mmc", "share_of_atoms": 0.2, "formation_energy_eV_per_atom": -0.42, "structure_is_from": "the Materials Project"}, {"formula": "Ti", "share_of_atoms": 0.1}], "energy_above_that_mixture_meV_per_atom": 19}, "structure": {"cell": {"a": 4.213}, "sites": [["Ti", "3c", 0, 0.5, 0.5], ["Bi", "1a", 0, 0, 0], ["H", "1b", 0.5, 0.5, 0.5]], "relaxed_in": "r²SCAN", "before_relaxation": {"source": "a calculated one, made by putting other elements into a structure from the Materials Project or the Crystallography Open Database and relaxing it with the learned potential PET-OMat", "space_group": "Pm-3m", "cell": {"a": 4.222}, "sites": [["Ti", "3c", 0, 0.5, 0.5], ["Bi", "1a", 0, 0, 0], ["H", "1b", 0.5, 0.5, 0.5]]}}, "notes_on_the_results": {"notes": ["The relaxed crystal is itself among the listed phases, one from OQMD.", "DFT often gives a metal weak moments that the real one lacks, so this one's may not be real.", "In its magnetic order, a distortion strains the crystal by up to 0.2%, which is averaged out in the structure that is given."]}, "run_times": {"relaxation_and_ground_state": ["r²SCAN single point, 11 runs: from 4 s (5 atoms, 686 k-points, light settings) to 20 s (10 atoms, 432 k-points, spin-polarised, light settings) on 4 vCPUs (Intel Xeon), summing to 1.9 min.", "r²SCAN single point (10 atoms, 9×9×9 k-mesh, spin-polarised): 5 s on 16 vCPUs (AMD EPYC).", "r²SCAN relaxation (5 atoms, 500 k-points, spin-polarised, 4 steps): 11 s on 4 vCPUs (Intel Xeon).", "r²SCAN relaxation (10 atoms, 9×9×9 k-mesh, spin-polarised, 4 steps): 12 s on 16 vCPUs (Intel Xeon).", "r²SCAN single point with band energies (10 atoms, 9×9×9 k-mesh, bands at 162 k-points, spin-polarised): 21 s on 16 vCPUs (Intel Xeon).", "r²SCAN single point with density of states (10 atoms, 5×5×5 k-mesh, 10×10×10 k-mesh for the density of states, spin-polarised): 14 s on 16 vCPUs (Intel Xeon).", "r²SCAN+SOC single point with density of states (10 atoms, 5×5×5 k-mesh, 10×10×10 k-mesh for the density of states): 96 s on 16 vCPUs (Intel Xeon).", "Together these used 48 vCPU-minutes."]}}